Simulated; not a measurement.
{"formula": "K2PtH4", "space_group": "P4_2/mnm", "property": "spin–orbit splittings at the band edges", "method": {"name": "r²SCAN with spin–orbit coupling", "program": "dft", "known_error": "In our tests on 11 semiconductors with no atom heavier than tellurium, r²SCAN's split-off energies were typically 5% under the measured ones (in Carrier and Wei, arXiv:cond-mat/0403409), while its gaps are usually too narrow, and its spin splittings have had only one test against measurement (Sakano et al., arXiv:1205.3005)."}, "notes": ["The bands, and so the gap, were made self-consistent with spin–orbit coupling, with no atom moved.", "The crystal has an inversion, which with time reversal keeps every level twofold, so no band's spins are split.", "Coordinates of k are in the reciprocal axes of the conventional cell.", "The remaining notes are on the crystal's structure and ground state.", "The gap in r²SCAN is typically 20 to 30% too narrow, by our tests.", "With spin–orbit coupling a gap in r²SCAN is usually too narrow, so it needn't be nearer the real one than the gap without."], "structure": {"cell": {"a": 5.583, "c": 8.107}, "sites": [["K", "4d", 0, 0.5, 0.25], ["Pt", "2a", 0, 0, 0], ["H", "4e", 0, 0, 0.2032], ["H", "4f", 0.2088, 0.2088, 0]], "relaxed_in": "r²SCAN", "starting_structure": "a calculated one from the Materials Project"}, "values": {"r²SCAN_gap_without_the_coupling_eV": 3.62, "r²SCAN_gap_with_the_coupling_eV": 3.3, "valence_top_at": "A", "conduction_bottom_at": "near k = (0.31, 0.31, 0)", "valence_spin_splitting_meV": 0, "valence_spin_splitting_coefficient_α_eV_Å": 0, "conduction_spin_splitting_meV": 0, "conduction_spin_splitting_coefficient_α_eV_Å": 0}, "ground_state": {"method": "r²SCAN", "program": "dft", "energy_above_hull_meV_per_atom": 0, "magnetic_order": "none"}, "notes_on_the_results": {"notes": ["Without the coupling, neither edge is a threefold level that lies clear of the other bands, so no split-off energy is given."]}, "run_times": {"this_property": ["r²SCAN+SOC single point with band energies (14 atoms, 36 k-points, with a search for the band edges over many further k-points): 7 s on 16 vCPUs (AMD EPYC)."]}}